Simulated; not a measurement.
{"formula": "NbPd2", "space_group": "Immm", "property": "dilute substitutional solute", "of": {"solute": "Mn"}, "method": {"name": "r²SCAN supercell, relaxed in a fixed cell and corrected for its strain", "program": "dft", "known_error": "In pure non-magnetic metals, plain r²SCAN missed 22 measured heats of solution by 0.13 eV on average and up to 0.5, 32 changes of volume by 0.6 Å³ and up to 3.8, with transition metals' the worst, and 18 bindings with a vacancy by 0.07 eV and up to 0.2, and all three heats at saturation were 0.3 to 0.7 eV too high; no compound was checked."}, "notes": ["One atom of Mn took the place of one of Nb or Pd in a supercell of 48 atoms that repeats every 9.7 Å, and the atoms were relaxed in the fixed cell. Each of two unlike sites was calculated."], "values": {"replaces": "Nb", "heat_of_solution_from_its_element_eV": 0.1, "chemical_potential_of_the_replaced_atom_for_that_heat_from_its_element_eV": -0.39, "replaces_at_saturation": "Pd", "heat_of_solution_at_saturation_eV": 0.57, "change_of_volume_Å3_per_solute_atom": -2.0, "solute_moment_μB": 4.0}, "structure": {"cell": {"a": 2.827, "b": 3.93, "c": 8.41}, "sites": [["Nb", "2a", 0, 0, 0], ["Pd", "4i", 0, 0, 0.3336]], "relaxed_in": "r²SCAN", "starting_structure": "a calculated one from the Materials Project"}, "ground_state": {"method": "r²SCAN", "program": "dft", "energy_above_hull_meV_per_atom": 0, "magnetic_order": "none"}, "notes_on_the_results": {"notes": ["Its heat of solution on Nb is 0.10 eV, counted from antiferromagnetic δ-Mn (space group Im-3m, lower in r²SCAN than its usual form). That is for the growth of the host that favours the solute most, with a chemical potential, counted from the element at 0 K, of −0.39 eV for Nb, in equilibrium with solid NbPd₃ from the Materials Project. The heat would be 0.11 eV on Pd, in the growth that favours each. So those differences needn't be site preferences. The Mn prefers the site of Nb to that of Pd by 0.18 eV where the host is grown poorest in Nb, and the site of Pd to that of Nb by 0.33 eV where it is poorest in Pd. At saturation the heat on Pd is 0.57 eV, with chemical potentials, counted from the elements at 0 K, of −0.46 eV for Mn and −0.63 eV for Pd, in equilibrium with solid Nb₂Pd from the Materials Project and solid MnPd from the Materials Project. The higher the heat at saturation, the less dissolves.", "With the Mn on Nb, relaxing moves the nearest atoms: 10 Pd by 0.01 Å inwards on average; 2 Nb by 0.04 Å outwards. The Mn stays on the site, and as nearest neighbours has 10 Pd at 2.77 to 2.83 Å and 2 Nb at 2.87 Å. By the cell's stress and the host's bulk modulus, each atom of Mn would shrink the crystal by 2.0 Å³, or 13% of a mean atom's volume. The Mn has a moment of 4.02 μB. A real solute's may fluctuate or be screened, which this calculation can't show, and its size and heat depend on it. The cell has a net moment of 3.48 μB, along the solute's.", "On Pd the Mn would change the volume by +0.9 Å³, has a moment of 3.90 μB, and has 7 Pd at 2.72 to 2.82 Å and 5 Nb at 2.83 to 2.87 Å.", "No site between the atoms was calculated. Each cell was relaxed again after the Mn had been pushed 0.3 Å off its place, so that no symmetry could hold it. That gained no more than 0.02 eV. A lower form may still have been missed. Zero-point motion and the entropy of vibrations are left out."]}, "run_times": {"this_property": ["Choice of a supercell: 3 s on 16 vCPUs (AMD EPYC).", "r²SCAN single point (3 atoms, 3,072 k-points): 14 s on 16 vCPUs (AMD EPYC).", "r²SCAN single point, 6 runs: from 19 s (3 atoms, 3,072 k-points) to 4.3 min (48 atoms, 192 k-points, spin-polarised) on 16 vCPUs (Intel Xeon), summing to 9.6 min.", "r²SCAN relaxation in a fixed cell, 8 runs (48 atoms, 3×3×3 k-mesh): from 23 s (4 steps) to 3.8 min (spin-polarised, 5 steps) on 16 vCPUs (Intel Xeon), summing to 13 min.", "Together these used 6.2 vCPU-hours.", "Its runs, timed or not, include those on the perfect crystal, but not any shared ones behind its elements' energies and its competing phases."]}}